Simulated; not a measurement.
{"formula": "Zr3TiCu2", "space_group": "P4mm", "property": "barrier to an atom's migration", "of": {"atom": "Zr", "mechanism": "vacancy", "path": "the easiest"}, "method": {"name": "r²SCAN in a supercell, on paths from nudged elastic bands in the learned potential PET-MAD", "program": "The DFT code, with UPET 0.3.1 and ASE 3.30 for the paths", "known_error": "For vacancies in eight pure metals in our tests, plain r²SCAN missed measured barriers by 0.12 eV on average."}, "notes": ["The barrier is the least energy, above the lowest form of one isolated vacancy, at which the hops that were found join into an endless path. The energy to make the vacancy, its binding to other defects, and zero-point motion are left out.", "The supercell has 54 atoms and repeats every 9.4 Å, with the crystal's lattice held. The vacancy is neutral, since the crystal is a metal.", "The potential's own figures and the size corrections come from structures that the learned potential PET-MAD relaxed and DFT didn't. The potential was trained on r²SCAN.", "Only hops between Zr's own sites were tried, though in an alloy a path through another element's may be lower.", "Each energy has its own size correction, for the strain between the defect and its periodic copies, which the potential finds in a cell of 216 atoms.", "The limiting hop is that of DFT's path, and needn't be the one that sets the potential's own barrier.", "An element's sites are numbered in the order in which the structure lists them.", "The search follows a limited number of forms and hops, and can miss a lower path.", "Fixed settings of the search for hops, unless a run says otherwise: BFGS relaxes the defect's forms to 0.015 eV/Å or for 150 steps, whichever comes first. Each hop is first relaxed halfway along, in up to 5 of the roomiest ways past the atoms in between. Only hops that may bear on a barrier, and a few more, get a band, by one of those ways. Another way gets one only if its middle lies below that band's top, so a lower way can be missed. A band starts with 5 to 9 images between its ends, and has springs of 1 eV/Å² and the improved tangent. FIRE moves it to 0.3 eV/Å or for 25 steps, and then, with its top image climbing and looser limits for the others, to 0.04 eV/Å or for 80 steps. A band that passes a resting place is split there. A top image that hasn't settled is then moved on its own, by BFGS. A hop is given up if its ends relax to other places, if over 0.12 eV/Å is left on its top image, or if an atom jumps over 2.2 Å between images. In a larger cell BFGS relaxes each form and saddle to 0.01 eV/Å or for 110 steps, with a saddle kept from moving along its unstable mode, or along its band if none is found. It counts as lost there if its fastest atom's distance to one of its 4 nearest neighbours changes by over 0.3 Å. Any band still running 120 minutes into the search is stopped, and so is any relaxation at 180 minutes.", "Fixed settings of the denser bands in PET-MAD: up to 12 hops that still have no saddle, and may decide the easiest path or the barrier that was asked for, get such bands from two starts, and keep the lower. Those have 7 to 35 images between their ends, whatever number the run has set, and springs of 5 eV/Å². FIRE moves them whole for up to 250 steps, and only then do their top images climb, by BFGS. They are given up 220 minutes into the search, and in this potential the search's other two limits on time are 180 minutes longer than usual.", "Fixed settings of DFT's correction of a hop: it takes up to 10 quasi-Newton steps, which start from the potential's force constants and move no atom over 0.2 Å. They end once the next is predicted to change the energy by under 0.02 eV, or 0.06 after the last that is allowed, and that change is added. A saddle whose first forces reach 0.15 eV/Å (rms) is also tested by a step off it, if any step is left."], "caution": "Some of these results are doubtful; see the notes after them.", "structure": {"cell": {"a": 3.149, "c": 11.044}, "sites": [["Zr", "1a", 0, 0, 0], ["Zr", "1a", 0, 0, 0.3218], ["Zr", "1b", 0.5, 0.5, 0.5228], ["Ti", "1b", 0.5, 0.5, 0.8218], ["Cu", "1a", 0, 0, 0.6946], ["Cu", "1b", 0.5, 0.5, 0.1614]], "relaxed_in": "r²SCAN", "starting_structure": "a calculated one from the Materials Project"}, "values": {"barrier_eV": 0.6, "path_crosses_the_crystal": "in the ab plane", "hops_calculated_in_DFT": [{"between": "Zr2 and Zr2", "length_Å": 3.15, "direction": "along a", "saddle_above_the_lowest_form_eV": 0.6}, {"between": "Zr3 and Zr3", "length_Å": 3.15, "direction": "along a", "saddle_above_the_lowest_form_eV": 0.75}], "energy_above_the_lowest_form_eV": {"Zr2": 0.0, "Zr3": 0.02}, "neighbours_of_the_moving_atom": {"at_the_limiting_saddle": "2 Cu at 2.63 Å and 2 Zr at 2.93 Å", "nearest_other_atom_there": "Cu at 3.39 Å", "nearest_Cu_there_had_they_not_moved": "2.35 Å", "nearest_Cu_when_it_is_on_its_lattice_site": "4 at 2.85 Å"}, "size_correction_in_the_barrier_eV": -0.03, "by_the_learned_potential_alone": {"barrier_eV": 0.58, "energies_along_the_limiting_hop_without_size_correction_eV": [0.01, 0.14, 0.37, 0.54, 0.35, 0.13, 0.01], "limiting_hop_bows_by_Å": 0.1}}, "ground_state": {"method": "r²SCAN", "program": "dft", "energy_above_hull_meV_per_atom": 15, "magnetic_order": "none"}, "notes_on_the_results": {"notes": ["As the potential relaxes it, without DFT, the vacancy is lowest at Zr3. It is 0.11 eV higher at Zr2 and 0.57 eV higher at Zr1.", "The potential's figures are counted from its own lowest form, which it puts 0.11 eV below the one that is lowest in r²SCAN.", "On the potential's vacancy and saddle, r²SCAN found forces of 0.11 eV/Å (rms). Relaxing them in r²SCAN moved atoms by up to 0.10 Å. That took 1 step for the vacancy and 1 step for the saddle.", "Of 11 candidate hops, the potential has a finished band for 4. The search dropped 2 of the 11 beforehand, for lying over about 5 eV halfway or for sliding to another resting place. With no correction for the cell's size, it has the limiting hop's top at 0.54 eV. The lowest hop that this calculation left to the potential is one from Zr2 to Zr3, of 3.14 Å, with its top at 0.94 eV. Those with no finished band include one from Zr1 to Zr1, of 3.15 Å along a, whose roughly relaxed middle lies at 1.09 eV.", "No barrier is given for all three directions, since the search in the learned potential found no path in all three directions among the hops of up to 6.3 Å that it screened. It dropped 2 of those, for lying over about 5 eV halfway or for sliding to another resting place. Longer hops weren't tried.", "In the supercell the potential has 0.59 eV for the saddle that limits its own easiest path, and on the same structures, with no atom moved, a second potential, PET-OMat, has 0.53 eV."]}, "run_times": {"this_property": ["The learned potential PET-MAD, relaxations and nudged elastic bands for a vacancy's hops, then single points of the smaller cell in PET-OMat (53 atoms, at least 4 paths, minima and saddles relaxed again with 215 atoms): 12 min on 16 vCPUs (Intel Xeon).", "The learned potential PET-MAD, finite-difference Hessian to precondition DFT's steps, 4 runs (53 atoms): 54 to 57 s each on 4 vCPUs (AMD EPYC), summing to 3.7 min.", "r²SCAN single point, 8 runs (53 atoms, 54 k-points): 27 s to 1.9 min each on 16 vCPUs, summing to 8.2 min.", "Together these used 5.7 vCPU-hours."]}}